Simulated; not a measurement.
{"formula": "FeSi", "space_group": "P2_13", "property": "the formation energy and the cohesive energy", "method": {"name": "the RPA on formation and cohesion, starting from the crystal as relaxed in r²SCAN", "program": "VASP 6.6.1", "as_run": ["VASP calculated the energy by the RPA, with exact exchange, on r²SCAN's orbitals, for the structure that r²SCAN relaxed, and moved no atom."], "by_quantity": ["formation energy, cohesive energy: RPA"], "in_general": "Exact exchange plus correlation in the random-phase approximation (RPA), on r²SCAN's orbitals, for the relaxed crystal, its elements and most free atoms, without vibrations. It takes metals and magnets. In our tests it missed 41 measured formation enthalpies by 0.05 eV per atom on average, and r²SCAN by 0.07. Twelve light insulators' cohesive energies were 0.1 to 0.4 eV per atom below the measurements in Goldzak et al. (2022). VASP gives the exchange and correlation energies. In a second check, our DFT code repeats them for the crystal and most elements, but no free atom. Our own scripts combine and extrapolate runs with several cutoffs, k-meshes, boxes and frozen cores.", "caveats": ["In our two tests on magnetic alloys the RPA was no surer than r²SCAN: both came within 0.02 eV per atom of CoPt's measured formation enthalpy, and bound FePt about 0.1 too strongly.", "The error is judged from the changes with the k-mesh and from tests against a second program. The cohesive energy's error also has an allowance for the free atoms, which is largest, and partly a guess, for an open d shell. Both errors leave out the RPA's own error.", "The RPA's orbitals, r²SCAN's and not PBEsol's, were chosen here partly because they matched measured energies and volumes slightly better, in tests that may have included this crystal."]}, "notes": ["VASP calculated the energy by the RPA, with exact exchange, on r²SCAN's orbitals, for the structure that r²SCAN relaxed, and moved no atom.", "In our two tests on magnetic alloys the RPA was no surer than r²SCAN: both came within 0.02 eV per atom of CoPt's measured formation enthalpy, and bound FePt about 0.1 too strongly.", "The energy of FeSi is raised by an estimated 0.01 eV per atom, in step with its pure elements' when their magnetism is taken from PBEsol's orbitals, which give truer moments.", "Each code has its own such shift, which cancels in a formation energy as far as the atoms keep their elements' moments.", "The error is judged from the changes with the k-mesh and from tests against a second program. The cohesive energy's error also has an allowance for the free atoms, which is largest, and partly a guess, for an open d shell. Both errors leave out the RPA's own error. The calculations went as far as 32 k-points for FeSi."], "structure": {"cell": {"a": 4.445}, "sites": [["Fe", "4a", 0.1109, 0.1109, 0.1109], ["Si", "4a", 0.4052, 0.4052, 0.4052]], "relaxed_in": "r²SCAN", "starting_structure": "a calculated one from the Materials Project"}, "values": {"formation_energy_by_the_RPA_in_eV_per_atom": -0.29, "cohesive_energy_by_the_RPA_in_eV_per_atom": 4.63}, "notes_on_the_results": {"notes": ["Formation energy by the RPA: −0.29 ± 0.05 eV per atom, from ferromagnetic bcc Fe (space group Im-3m) and Si (space group Fd-3m), whose energies were found beforehand. r²SCAN makes the moments of metallic Fe too large, so the magnetic part of its energy is the RPA's on PBEsol's orbitals, which in VASP raises the metal's energy by 0.03 eV for each Fe atom. Solid Fe and Si are as r²SCAN+rVV10 relaxed them.", "r²SCAN itself gives a formation energy of −0.277 eV per atom.", "Cohesive energy by the RPA: 4.63 ± 0.31 eV per atom, from free atoms, without zero-point motion. For comparison, it gives 4.2 ± 0.6 for ferromagnetic bcc Fe and 4.46 for Si, in eV per atom.", "r²SCAN itself gives a cohesive energy of 4.94 eV per atom.", "FeSi was run with spin, in the magnetic order that it was relaxed in, and r²SCAN's orbitals give it up to 1.5 μB on an atom."], "on_the_method": {"uncertainty_of_the_calculation": {"formation energy": "0.05 eV per atom", "cohesive energy": "0.31 eV per atom"}}}, "run_times": {"this_calculation": ["Choice of k-meshes: 1 s on 4 vCPUs (Intel Xeon).", "VASP, r²SCAN ground state, 2 runs (16 atoms, spin-polarised): 63 s (4 k-points) and 3.3 h (1,944 k-points) on 16 vCPUs (AMD EPYC).", "VASP, RPA@r²SCAN total energy with its ground state (16 atoms, 4 k-points, 460 eV cutoff, all bands, 307 eV response cutoff, spin-polarised): 81 min on 32 vCPUs (Intel Xeon).", "VASP, EXX@r²SCAN energy with its ground state, 2 runs (16 atoms, 18 k-points, spin-polarised): 9.7 to 14 min each on 16 vCPUs (Intel Xeon).", "VASP, RPA@r²SCAN total energy at reduced cutoffs with its ground state (16 atoms, 4 k-points, 380 eV cutoff, bands to 220 eV, 150 eV response cutoff, spin-polarised): 15 min on 16 vCPUs (AMD EPYC).", "VASP, RPA@r²SCAN total energy at reduced cutoffs with its ground state, 2 runs (16 atoms, 380 eV cutoff, bands to 220 eV, 150 eV response cutoff, spin-polarised): 64 min (18 k-points) and 4.4 h (32 k-points) on 32 vCPUs (AMD EPYC).", "Together these used 281 vCPU-hours."]}}